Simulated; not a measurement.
{"formula": "Ni5Pt2Cu", "space_group": "I4/mmm", "property": "electric field gradients and quadrupole couplings", "method": {"name": "r²SCAN", "program": "our DFT code", "known_error": "These runs use our DFT code's usual PAW data, as the ground state did."}, "notes": ["The gradients are for atoms at rest. Vzz is the tensor's principal value of largest size. A coupling is the size of eQVzz/h, for the isotope's tabulated quadrupole moment Q (Stone, IAEA, INDC(NDS)-0833, 2021). A site's number counts its element's sites in the structure's order.", "Spin–orbit coupling is left out, which can move the gradients at and beside Pt. In our tests it moved some heavy elements' by next to nothing, and Bi's in Bi₂Se₃ by over half.", "We haven't compared a gradient at Pt with measurement, so the known error doesn't cover it.", "The gradients are those of the magnetic state, whose order, uneven filling of the orbitals or slight distortion can give a site a gradient or an asymmetry that the structure's symmetry forbids. Where it makes a site's atoms differ, the largest is given. An NQR line leaves out the hyperfine field of that order, which would split it.", "The remaining notes are on the crystal's structure and ground state.", "r²SCAN can give a metal moments that are too large, or that the real one lacks, and can choose the wrong order."], "caution": "Some of these results are doubtful; see the notes after them.", "values": {"sites": {"Ni1": {"Vzz_1e21_V_per_m2": 2.78, "asymmetry": 0.0, "isotope": "61Ni", "quadrupole_coupling_size_MHz": 10.9, "highest_NQR_line_MHz": 5.44}, "Ni2": {"Vzz_1e21_V_per_m2": -1.17, "asymmetry": 0.6, "isotope": "61Ni", "quadrupole_coupling_size_MHz": 4.59, "highest_NQR_line_MHz": 2.43}, "Pt": {"Vzz_1e21_V_per_m2": 8.0, "asymmetry": 0.0, "Vzz_axis": "along c"}, "Cu": {"Vzz_1e21_V_per_m2": 1.12, "asymmetry": 0.0, "isotope": "63Cu", "quadrupole_coupling_size_MHz": 5.98, "highest_NQR_line_MHz": 2.99}}}, "structure": {"cell": {"a": 3.744, "c": 13.67}, "sites": [["Ni", "2a", 0, 0, 0], ["Ni", "8g", 0, 0.5, 0.1164], ["Pt", "4e", 0, 0, 0.2505], ["Cu", "2b", 0, 0, 0.5]], "relaxed_in": "r²SCAN", "starting_structure": "a calculated one from the Alexandria database"}, "ground_state": {"method": "r²SCAN", "program": "our DFT code", "energy_above_hull_meV_per_atom": 96, "magnetic_order": "ferromagnetic"}, "notes_on_the_results": {"notes": ["By Löwdin's projections in our DFT code, Pt's d orbitals hold 9.02 electrons, and dxy + dx²−y² − (dxz + dyz)/2 − dz² is −0.07, with z along the axis of Vzz. These counts move charge from anions to cations, so they compare only between sites with like neighbours, and to about 0.03 electron. A positive imbalance makes Vzz more positive, but uneven p orbitals, which aren't counted, often outweigh it.", "The gradient at Pt is what is left of large parts that cancel.", "The gradient at Ni1 and Ni2 is less sure than the known error says. In our repeats of gradients over 0.3 × 10²¹ V/m² that passed our other checks, our DFT code's and VASP's sizes differed by over a quarter at 17 of 48 sites of Ni, against 4% of the sites of most other elements.", "At Ni1, Ni2 and Cu, a coarser mesh of k-points may change the gradient by up to a quarter, or by 0.04 × 10²¹ V/m² where it is small."]}, "run_times": {"this_property": ["Our DFT code, r²SCAN single point with electric field gradients (8 atoms, 4,096 k-points, spin-polarised): 62 s on 16 vCPUs (Intel Xeon).", "Our DFT code, r²SCAN single point with electric field gradients on a coarser k-mesh as a check (8 atoms, 1,944 k-points, spin-polarised): 76 s on 4 vCPUs (Intel Xeon).", "Our DFT code, r²SCAN single point (8 atoms, 1,024 k-points, spin-polarised): 2.9 min on 4 vCPUs (Intel Xeon).", "Together these used 33 vCPU-minutes."]}}